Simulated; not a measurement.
{"series": "Scattering at Mo(211), with one point defect in a cell", "what_changes": "the defect", "about": "These values are gathered from the members' own records, and the series may have further members that aren't given here. A pair of members is compared in the methods that have both. The methods disagree on it if two put it in opposite orders, each by more than any stated margin, and it's otherwise too close to tell if one is within that margin. Signs are counted likewise. A percentage is null where the mean size is within the margin. Agreement between methods doesn't show that they're right.", "quantities": [{"quantity": "drift_lost", "methods_and_checks": ["Plane-wave PAW DFT in the DFT code gave the probabilities with which the face reflects each Bloch state at the Fermi level of a half-infinite crystal into each other one. Boltzmann's equation then gave what that costs a current along the face, with the crystal's own band velocities and one mean free path for all states. Nothing is fitted. Structures were relaxed in r²SCAN (with rVV10 under a sheet), in cells about 1 nm wide, but for steps and ordered layers. A learned potential first relaxed any defects and roughness, and annealed or melted any cover that was laid at random, which may have ordered. All methods share those structures. Faces and their endings were chosen by their geometry, and not by their energies. drift_lost is 0 for a face that keeps every electron's velocity along it, and 1 for a diffuse one, and it passes 1 where electrons are turned back. One minus it is the specularity that gives a thick film the same resistivity under Fuchs' boundary condition on this crystal's own Fermi surface. That isn't the one that the free-electron formula would fit, nor the share that keeps its wavevector. The added resistivity times the thickness is for one such face on a film that is much thicker than the mean free path, and doesn't depend on that path. Both are means over the current's directions in the face, unless one is named. A point defect's cross-section is the rise in drift_lost over the flat bare face's, times the area for each defect. The atoms are frozen. Left out are roughness on scales beyond the cell, any conduction by surface states or by a covering layer itself, collisions while an electron lingers at the face, and a thin film's own quantised bands. This method missed its lab check. The main method differed from 14 measured rises in resistivity of thin single-crystal films, of 6 elemental metals, by a factor of 1.8 on average (all too low), with a guessed roughness or cover and the other face diffuse. In the one magnet it was over fourfold too low. It differed from 12 measured effects of covering or roughening a face by a factor of 2.0 on average, and on differences between one metal's covers did hardly better than predicting none. Nearly all of those measurements are from one laboratory. No compound has a firm check. Earlier calculations of scattering at faces missed too. For adsorbates in eight small cells, a cutoff of 570 eV, a thicker slab and a denser self-consistent mesh each moved drift_lost by at most 1.5%, four times the summed k-points by at most 3% (but one bare face's by 7%), and a deeper and finer relaxation by at most 6%. Cells 1.5 times as wide moved it by at most 3% for four rough faces and by +13% for an oxidised one, and raised four lone adsorbates' cross-sections by 0 to 23%. A smearing of 0.2 eV can itself change a face's reflections. Quantum wave packets, in tight-binding models fitted to DFT, were run on wide unrelaxed films 4 to 10 nm thick, with a lifetime of 15 fs. Their rise over the bulk's resistivity was the following multiple of this model's for the same finite film: 1.07 to 1.4 for rough Cu(111) and Cu(100), 1.4 to 1.6 for rough Rh(111), 1.6 to 2.4 for rough Mo(100), 0.8 to 0.9 for flat Cu(111), 1.2 to 1.3 for flat Rh(111), and 1.6 to 1.9 for flat Mo(100). On flat Cu(100) they gave a rise of 2 to 4%, where this model gives under 0.5%."], "members": [{"member": "flat and bare", "r²SCAN": 0.383, "PBEsol": 0.427, "LAK": 0.364}, {"member": "one adsorbed Al in the cell", "note": "It has one in each 146 Å².", "r²SCAN": 0.572, "PBEsol": 0.595, "LAK": 0.568}, {"member": "one adsorbed C in the cell", "note": "It has one in each 146 Å².", "r²SCAN": 0.599, "PBEsol": 0.618, "LAK": 0.603}, {"member": "one adsorbed Cl in the cell", "note": "It has one in each 146 Å².", "r²SCAN": 0.467, "PBEsol": 0.503, "LAK": 0.455}, {"member": "one adsorbed Co in the cell"}, {"member": "one adsorbed F in the cell", "note": "It has one in each 146 Å².", "r²SCAN": 0.468, "PBEsol": 0.505, "LAK": 0.459}, {"member": "one adsorbed H in the cell", "note": "It has one in each 146 Å².", "r²SCAN": 0.449, "PBEsol": 0.491, "LAK": 0.432}, {"member": "one adsorbed Mo in the cell", "note": "It has one in each 146 Å².", "r²SCAN": 0.611, "PBEsol": 0.634, "LAK": 0.609}, {"member": "one adsorbed N in the cell", "note": "It has one in each 146 Å².", "r²SCAN": 0.567, "PBEsol": 0.591, "LAK": 0.557}, {"member": "one adsorbed Ru in the cell", "note": "It has one in each 146 Å².", "r²SCAN": 0.567, "PBEsol": 0.587, "LAK": 0.566}, {"member": "one adsorbed S in the cell", "note": "It has one in each 146 Å².", "r²SCAN": 0.534, "PBEsol": 0.568, "LAK": 0.52}, {"member": "one adsorbed Si in the cell", "note": "It has one in each 146 Å².", "r²SCAN": 0.586, "PBEsol": 0.611, "LAK": 0.58}, {"member": "one adsorbed Ta in the cell", "note": "It has one in each 146 Å².", "r²SCAN": 0.614, "PBEsol": 0.642, "LAK": 0.614}, {"member": "one adsorbed Ti in the cell", "note": "It has one in each 146 Å².", "r²SCAN": 0.597, "PBEsol": 0.628, "LAK": 0.596}, {"member": "one of its outermost Mo atoms missing from the cell", "note": "It has one in each 146 Å².", "r²SCAN": 0.648, "PBEsol": 0.668, "LAK": 0.644}]}]}